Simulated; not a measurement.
{"formula": "Co2IrO6", "space_group": "P4_2/mnm", "property": "electric field gradients and quadrupole couplings", "method": {"name": "r²SCAN+U (U = 2.3 eV on Co)", "program": "dft", "known_error": "These runs use the DFT code's usual PAW data, as the ground state did."}, "notes": ["The gradients are for atoms at rest. Vzz is the tensor's principal value of largest size. A coupling is the size of eQVzz/h, for the isotope's tabulated quadrupole moment Q (Stone, IAEA, INDC(NDS)-0833, 2021). A site's number counts its element's sites in the structure's order.", "Spin–orbit coupling is left out, which can move the gradients at and beside Ir. In our tests it moved some heavy elements' by next to nothing, and Bi's in Bi₂Se₃ by over half.", "The gradients are those of the magnetic state, whose order, uneven filling of the orbitals or slight distortion can give a site a gradient or an asymmetry that the structure's symmetry forbids. Where it makes a site's atoms differ, the largest is given. An NQR line leaves out the hyperfine field of that order, which would split it.", "The gradient at Ir depends on how its open d shell is filled, which spin–orbit coupling, left out here, can change. In our tests on four salts of Fe with nearly degenerate d orbitals, the splittings were mostly 1.6 to 3 times too large.", "The remaining notes are on the crystal's structure and ground state.", "r²SCAN+U can choose the wrong magnetic order, or give one to a crystal that really has none."], "caution": "Some of these results are doubtful; see the notes after them.", "values": {"sites": {"Co": {"Vzz_1e21_V_per_m2": -2.09, "asymmetry": 0.26, "isotope": "59Co", "quadrupole_coupling_size_MHz": 21.2, "highest_NQR_line_MHz": 4.51}, "Ir": {"Vzz_1e21_V_per_m2": -40.3, "asymmetry": 0.33, "Vzz_axis": "along c", "isotope": "191Ir", "quadrupole_coupling_size_MHz": 795, "highest_NQR_line_MHz": 405}, "O1": {"Vzz_1e21_V_per_m2": -5.6, "asymmetry": 0.92, "isotope": "17O", "quadrupole_coupling_size_MHz": 3.47, "highest_NQR_line_MHz": 0.93}, "O2": {"Vzz_1e21_V_per_m2": -7.54, "asymmetry": 0.39, "isotope": "17O", "quadrupole_coupling_size_MHz": 4.66, "highest_NQR_line_MHz": 1.36}}}, "structure": {"cell": {"a": 4.359, "c": 8.816}, "sites": [["Co", "4e", 0, 0, 0.3341], ["Ir", "2a", 0, 0, 0], ["O", "4f", 0.3063, 0.3063, 0], ["O", "8j", 0.3038, 0.3038, 0.3296]], "relaxed_in": "r²SCAN+U (U = 2.3 eV on Co)", "starting_structure": "a calculated one from the Alexandria database"}, "ground_state": {"method": "r²SCAN+U", "program": "dft", "energy_above_hull_meV_per_atom": 7, "magnetic_order": "antiferromagnetic"}, "notes_on_the_results": {"notes": ["By Löwdin's projections in the DFT code, Ir's d orbitals hold 6.69 electrons, and dxy + dx²−y² − (dxz + dyz)/2 − dz² is −0.29, with z along the axis of Vzz. These counts move charge from anions to cations, so they compare only between sites with like neighbours, and to about 0.03 electron. A positive imbalance makes Vzz more positive, but uneven p orbitals, which aren't counted, often outweigh it.", "The gradient at Ir is less sure than the known error says.", "Where the asymmetry is near 1, Vzz's sign and axis say little.", "The remaining notes are on the crystal's structure and ground state.", "Where a spin is spread over several atoms, as here, the gap in r²SCAN+U was mostly from a tenth to nearly all of HSE06's in our tests.", "We don't give the band gap with spin–orbit coupling, which is in doubt."]}, "run_times": {"this_property": ["r²SCAN+U single point with electric field gradients (36 atoms, 256 k-points, spin-polarised): 6.5 min on 4 vCPUs (Intel Xeon).", "r²SCAN+U single point (36 atoms, 256 k-points, spin-polarised): 2.9 min on 16 vCPUs (AMD EPYC).", "Together these used 73 vCPU-minutes."]}}